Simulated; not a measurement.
{"formula": "Mg2SiO4", "space_group": "Cmc2_1", "property": "lattice thermal conductivity", "of": {"temperature_K": 600}, "method": {"name": "the phonons' Boltzmann equation with three-phonon, four-phonon and isotope scattering, and wave-like tunnelling between branches, on forces from r²SCAN", "program": "The DFT code, phono3py 4.13 and FourPhonon 1.3, with our own scripts for the force constants", "known_error": "In our test of r²SCAN near 300 K on 7 crystals with such strongly damped phonons, it was typically a factor of 1.4 from the measured value, and mostly too low."}, "notes": ["The crystal is taken as perfectly ordered, and any mixing of its elements on one kind of site, as in a solid solution, would usually lower the conductivity, and greatly if their masses differ widely.", "The conductivity is a mean over directions, for the perfect lattice as it is at 0 K, whether or not that survives to this temperature.", "The force constants were fitted to the forces in 100 randomly displaced supercells, with Born charges found by perturbation theory with r²SCAN.", "The strongest bonds set the cubic forces' share, which says little of a loosely held atom.", "The carriers' medians are weighted by the heat that each mode carries, and that of the free path needn't be the product of the other two. These medians follow whichever modes still carry the heat, so more scattering can raise them.", "Branches are counted from the lowest at each wavevector.", "The phonons' mesh has 650 wavevectors, and a listed mode's share of the heat is that of all its equivalent wavevectors together. The modes nearest Γ also stand for the longer waves that the mesh misses, so their shares, and those of the lowest frequencies, depend on the mesh.", "Tunnelling between branches is in the conductivity, and is left out of the shares of the heat and of the medians.", "The grains' walls are taken to scatter every phonon. The values by axis within one grain have the bulk crystal's tunnelling.", "An element's sites are numbered in the order in which the structure lists them.", "Wavevectors q are in the reciprocal axes of the conventional cell.", "The remaining notes are on the crystal's structure and ground state.", "The gap in r²SCAN is typically 20 to 30% too narrow, by our tests."], "caution": "Some of these results are doubtful; see the notes after them.", "values": {"conductivity_W_per_m_K": 5.4, "conductivity_by_axis_W_per_m_K": {"a": 7.5, "b": 3.9, "c": 4.8}, "isotopically_pure_conductivity_W_per_m_K": 5.4, "conductivity_in_100_nm_grains_W_per_m_K": 4.8, "conductivity_by_axis_within_one_100_nm_grain_W_per_m_K": {"a": 7.2, "b": 3.4, "c": 4.0}, "frequency_below_which_heat_is_carried_in_100_nm_grains_cm-1": {"50%": 156, "90%": 484}, "percent_of_heat_by_the_lowest_three_branches_in_100_nm_grains": 44, "lattice_thermal_diffusivity_mm2_per_s": 1.3, "isochoric_heat_capacity_MJ_per_m3_K": 4.27, "heat_carriers": {"median_free_path_nm": 5.6, "median_speed_km_per_s": 5.1, "median_lifetime_ps": 1.0, "percent_of_heat_capacity_that_carries_half_the_heat": 1.1}, "frequency_below_which_heat_is_carried_cm-1": {"50%": 135, "90%": 451}, "percent_of_heat_by_frequency_cm-1": {"0 to 100": 30, "100 to 200": 31, "200 to 300": 16, "300 to 400": 10, "400 to 500": 5, "500 to 600": 3, "600 to 700": 2, "over 700": 3}, "percent_of_heat_by_branch": {"1": 11, "2": 22, "3": 17, "4": 8, "5": 7, "6": 4, "7 to 42": 31}, "modes_that_carry_the_most_heat": [{"branch": 3, "at": "q = (0, 0, 1/5)", "equivalent_wavevectors": 2, "frequency_cm-1": 71, "speed_km_per_s": 9.8, "lifetime_ps": 11, "percent_of_heat": 4.3}, {"branch": 4, "at": "q = (0, 1/5, 1/5)", "equivalent_wavevectors": 4, "frequency_cm-1": 101, "speed_km_per_s": 9.8, "lifetime_ps": 4.0, "percent_of_heat": 2.9}, {"branch": 2, "at": "q = (0, 1/5, 1/5)", "equivalent_wavevectors": 4, "frequency_cm-1": 57, "speed_km_per_s": 5.4, "lifetime_ps": 11, "percent_of_heat": 2.4}, {"branch": 2, "at": "q = (0, 1/5, 0)", "equivalent_wavevectors": 2, "frequency_cm-1": 44, "speed_km_per_s": 6.1, "lifetime_ps": 15, "percent_of_heat": 2.3}, {"branch": 2, "at": "q = (0, 0, 1/5)", "equivalent_wavevectors": 2, "frequency_cm-1": 44, "speed_km_per_s": 6.1, "lifetime_ps": 14, "percent_of_heat": 2.2}, {"branch": 2, "at": "q = (1/13, 1/5, 1/5)", "equivalent_wavevectors": 8, "frequency_cm-1": 93, "speed_km_per_s": 6.6, "lifetime_ps": 3.1, "percent_of_heat": 2.1}, {"branch": 3, "at": "q = (0, 1/5, 0)", "equivalent_wavevectors": 2, "frequency_cm-1": 67, "speed_km_per_s": 9.2, "lifetime_ps": 5.3, "percent_of_heat": 1.9}, {"branch": 3, "at": "q = (1/13, 0, 1/5)", "equivalent_wavevectors": 4, "frequency_cm-1": 114, "speed_km_per_s": 9.9, "lifetime_ps": 2.1, "percent_of_heat": 1.8}], "heat_capacity_weighted_anharmonic_linewidth_percent_of_frequency": 5.3, "cubic_forces_at_classical_thermal_displacements_percent_of_harmonic": 15, "four_phonon_percent_of_heat_carrying_phonons_scattering": 14, "tunnelling_percent_of_conductivity": 25}, "structure": {"cell": {"a": 2.765, "b": 9.376, "c": 9.366}, "sites": [["Mg", "4a", 0, 0.1091, 0], ["Mg", "4a", 0, 0.3613, 0.169], ["Si", "4a", 0, 0.373, 0.8143], ["O", "4a", 0, 0.0061, 0.253], ["O", "4a", 0, 0.2477, 0.361], ["O", "4a", 0, 0.2946, 0.642], ["O", "4a", 0, 0.4548, 0.9776]], "relaxed_in": "r²SCAN", "starting_structure": "a calculated one from the Materials Project"}, "ground_state": {"method": "r²SCAN", "program": "dft", "energy_above_hull_meV_per_atom": 208, "magnetic_order": "none"}, "notes_on_the_results": {"notes": ["The conductivity would be 13% higher without four-phonon scattering, and unchanged in the relaxation-time approximation.", "Our own correction for the longest sound waves, which phono3py's mesh samples poorly, gives 9% of the conductivity.", "Tunnelling isn't calculated again for the mean values without four-phonon scattering, with one isotope of each element and in grains, but is held at 1.4 W/(m K).", "By the fitted force constants, the lowest optical mode at Γ is 104 cm⁻¹, moving the atoms mostly along a, with 46% of its kinetic energy on O (20% on O2 and 14% on O3), 30% on Si and 24% on Mg (24% on Mg2); and the lowest mode of the waves that double the cell, at q = (0, 0, 1/2), is 70 cm⁻¹, moving the atoms mostly along a, with 45% of its kinetic energy on O (14% on O2 and 12% on O3), 32% on Mg (20% on Mg2 and 12% on Mg1) and 23% on Si.", "At 600 K its phonons are strongly damped. Heat then also shifts their frequencies, which is left out, and can change the value by a third or more.", "A separate calculation of its harmonic spectrum, by frozen waves, found no imaginary mode at its own wavevectors.", "The remaining notes are on the crystal's structure and ground state.", "The crystal lies 208 meV per atom above another structure of this formula, a measured one (COD 9014297) in space group Pnma."]}, "run_times": {"this_property": ["Drawing of randomly displaced supercells: 2 s on 4 vCPUs (AMD EPYC).", "r²SCAN single point, 62 runs: from 8 s (56 atoms, 12 k-points) to 18 s (70 atoms, 10 k-points) on 16 vCPUs, summing to 12 min.", "r²SCAN single point, 42 runs: from 12 s (42 atoms, 2×2×2 k-mesh) to 34 s (70 atoms, 6 k-points) on 4 vCPUs (AMD EPYC), summing to 15 min.", "r²SCAN DFPT permittivity and Born charges with their ground state (14 atoms, 80 k-points, further k-points of its own for the field's response): 10 s on 16 vCPUs (AMD EPYC).", "phono3py and FourPhonon, phonon Boltzmann transport with three-phonon scattering and randomly sampled four-phonon processes, after a fit of force constants to given forces (14 atoms, 650 three-phonon q-points): 6.1 min on 16 vCPUs (AMD EPYC).", "Together these used 5.8 vCPU-hours."]}}